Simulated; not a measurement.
{"property": "core-level binding energies and their shifts (XPS)", "surface": "bare Cu(111)", "species": "What this step leaves on the surface.", "step": "Further dissociation, on bare Cu(111): first SiH₂Cl₂ dissociates at its bond to Cl; and in this step the fragment gives Cl to the face", "equation": "SiH₂Cl* → SiH₂* + Cl*", "notation": "A star marks what is bound to the surface.", "molecules": ["SiH₂Cl₂, dichlorosilane (DCS)"], "structure_from": "r²SCAN+rVV10 in our DFT code relaxed it, after a search with a learned potential. In that functional the step's energy is -0.00 eV, where a negative one is downhill. That doesn't show that the step occurs, and the product may have lower forms.", "series": ["Core levels after a step on several surfaces: first SiH₂Cl₂ dissociates at its bond to Cl; and in this step the fragment gives Cl to the face, changing the surface", "Core levels after a step on bare Cu(111): SiH₂Cl₂ loses one Cl after another, the first as it arrives from the gas, changing the number of ligands already lost"], "slab": "The slab was cut from the bulk crystal, with 4 atomic layers. The lowest 2 are held at the bulk's places. Here its cell has 64 Cu, Si, 2 H and 2 Cl in all, on 0.88 nm², which makes 1.14 of the added species per nm².", "definition": "A binding energy is the energy that takes one electron out of that atom's core shell, with the other electrons relaxed and the nuclei held, as in the main line of an X-ray photoelectron spectrum (XPS). It counts from the Fermi level. For a shift from a gas, the clean face's work function is added. A shift is this line less the other, so that a positive one is a higher binding energy. Its initial-state part is the change in the depth of the shell's Kohn–Sham level without a hole, and its final-state part is the rest, which is negative where the hole is better screened. Satellites, multiplets and vibrations are left out.", "method": "Plane-wave PAW DFT in VASP 6.6.1, in r²SCAN, RPBE and PBEsol, all on that one structure, with a cutoff of 450 eV, real-space projectors, Gaussian smearing of 0.15 eV, a shifted 4×4 mesh, and the Coulomb kernel cut off across the vacuum. The PAW files are Cu, Si_GW, H and Cl_GW. Each energy is the difference of two self-consistent total energies, with and without the hole (ΔSCF). The hole is spherical and has no spin, and the rest of the core is frozen. The runs have no spin. The electron goes to the Fermi level. Our own classical correction, for a charge and its mirror image with the calculated dipole, takes out the repulsion of the hole's periodic images. Charges are Bader's, from critic2, and count the hole's own. They're only a rough guide to a shift, since a hole makes its atom's basin swell, and the border between two atoms of one element moves easily. So a species' gain of Bader electrons overstates what the hole draws from the slab, most of all where its atom is bonded to the surface. A bond here is a distance within about 0.4 Å of the sum of two covalent radii. For H that is 0.3 Å, so a line's fragment may be named without an H that bridges to the surface.", "scale": "The calculation gives only differences, so each functional is made to match one measured line of each element, which no shift depends on: Si 2p3/2 at 107.1 eV in SiH4 gas (our estimate from the 107.3 eV that Ozaki et al., 2016 give for Si 2p, which we take for the doublet's centre); Cl 2p3/2 at 207.39 eV in HCl gas (as given by Beach, 1985); Cu 2p3/2 at 932.7 eV from the Fermi level in copper (as given by the X-Ray Data Booklet).", "known_errors": "Our lab check was on faces of metals, clean and with atoms or small molecules. r²SCAN missed 19 measured shifts of the substrate's own top atoms by 0.07 eV on average, or 20% of their mean size (RPBE by 0.06 eV and PBEsol by 0.06 eV), and by 0.1 at most, and had the right sign in 15 of the 15 of 0.2 eV or more. It missed 34 binding energies by 0.20 eV on average, or 0.05% (RPBE by 0.26 eV and PBEsol by 0.27 eV), and by 0.7 at most. In a change of those from one species or surface to another it missed by 0.29 eV, or 23% of the changes' mean size. That met our own marks. It had no case like this one, with such a species on this sort of substrate, so these values' errors may be larger. On the molecules by which we chose the PAW files, r²SCAN's shifts differed on average from those of all-electron PySCF, whose whole core relaxes, by 0.18 eV for Si (7%; 6 molecules; 0.11 eV in the final-state part alone), 0.09 eV for Cl (3%; 7 molecules; 0.03 eV in the final-state part alone) and 0.09 eV for Cu (16%; 3 molecules; 0.10 eV in the final-state part alone). In tests on Al, Cu or Ru, a line moved by 0.02 eV on average and 0.07 at most with the holes twice as far apart, at the same coverage (6 holes, in PBEsol); by 0.01 eV on average and 0.02 at most with a finer k-mesh (6 holes, in PBEsol); by 0.04 eV on average and 0.14 at most with a cutoff of 600 eV and exact projectors (6 holes, in r²SCAN). At the top of a tall species the holes' distance moved one by 0.11 eV. No thicker slab of a metal was tested. No shift of a surface species from a free molecule was checked against measurements, and such a one also has the error of the face's vacuum level. The lines are for this coverage, and include the field of the species in the other cells. In three PBEsol tests outside metals, a quarter of the coverage moved a line by 0.14 to 0.37 eV, or 14 to 27% of the species' change to the vacuum level. A line also depends on its structure: bonds 0.02 Å shorter moved one molecule's Hf 4f by 0.22 eV.", "substrate": {"about": "Its own lines are of a hole in a supercell of 64 atoms of the bulk crystal, at the slab's calculated lattice. The scales' crystals have lattices of their own, so even a pure metal's line can differ a little from the one that sets its scale.", "binding_energy_eV": {"Cu 2p3/2": {"r²SCAN": 932.8, "RPBE": 932.81, "PBEsol": 932.81}}, "clean_face's_work_function_eV": {"r²SCAN": 4.85, "RPBE": 4.61, "PBEsol": 4.92}, "work_function_with_the_species_in_r²SCAN_eV": 4.94}, "lines": [{"line": "Si 2p3/2", "atom": "Si1", "which_is": "Si in SiH2, bonded to 2 H, and to 3 Cu of the surface", "atoms_like_it_with_itself": 1, "bond_lengths_ang": {"H": [1.49, 1.6], "surface Cu": [2.24, 2.29, 2.33]}, "height_over_the_clean_face's_outermost_heavy_atom_ang": 1.7, "binding_energy_eV": {"r²SCAN": 99.07, "RPBE": 99.16, "PBEsol": 99.26}, "shifts": [{"from": "free SiH2Cl2's Si bonded to 2 H and 2 Cl", "eV": {"r²SCAN": -4.93, "RPBE": -4.92, "PBEsol": -4.55}, "initial-state_part_in_r²SCAN_eV": -0.96, "final-state_part_in_r²SCAN_eV": -3.97}], "in_r²SCAN": {"bader_charge_without_and_with_the_hole_e": [1.35, 0.32], "species'_gain_of_bader_electrons_with_the_hole": 1.38, "correction_for_the_hole's_images_already_included_eV": 0.0}}, {"line": "Cl 2p3/2", "atom": "Cl2", "which_is": "Cl, bonded to 3 Cu of the surface", "atoms_like_it_with_itself": 2, "bond_lengths_ang": {"surface Cu": [2.32, 2.39, 2.41]}, "height_over_the_clean_face's_outermost_heavy_atom_ang": 1.9, "binding_energy_eV": {"r²SCAN": 198.24, "RPBE": 198.31, "PBEsol": 198.32}, "shifts": [{"from": "free SiH2Cl2's Cl bonded to Si", "eV": {"r²SCAN": -3.36, "RPBE": -3.47, "PBEsol": -3.21}, "initial-state_part_in_r²SCAN_eV": 0.06, "final-state_part_in_r²SCAN_eV": -3.42}], "in_r²SCAN": {"bader_charge_without_and_with_the_hole_e": [-0.55, -0.03], "species'_gain_of_bader_electrons_with_the_hole": 0.58, "range_of_the_like_atoms'_initial-state_shifts_from_this_one_eV": [0.0, 0.06], "correction_for_the_hole's_images_already_included_eV": -0.01}}, {"line": "Cu 2p3/2", "atom": "Cu3", "which_is": "surface Cu bonded to H and 9 Cu, and to Si of the species", "atoms_like_it_with_itself": 1, "bond_lengths_ang": {"H": [1.72], "Cu": "2.48 to 2.66", "species Si": [2.33]}, "height_over_the_clean_face's_outermost_heavy_atom_ang": 0.1, "binding_energy_eV": {"r²SCAN": 933.03, "RPBE": 933.03, "PBEsol": 933.05}, "shifts": [{"from": "the substrate's own line", "eV": {"r²SCAN": 0.22, "RPBE": 0.22, "PBEsol": 0.24}, "initial-state_part_in_r²SCAN_eV": 0.25, "final-state_part_in_r²SCAN_eV": -0.03}], "in_r²SCAN": {"bader_charge_without_and_with_the_hole_e": [0.06, 0.57], "correction_for_the_hole's_images_already_included_eV": 0.0}}, {"line": "Cu 2p3/2", "atom": "Cu4", "which_is": "surface Cu bonded to 9 Cu, and to Cl of the species", "atoms_like_it_with_itself": 6, "bond_lengths_ang": {"Cu": "2.47 to 2.58", "species Cl": [2.39]}, "height_over_the_clean_face's_outermost_heavy_atom_ang": 0.1, "binding_energy_eV": {"r²SCAN": 932.55, "RPBE": 932.55, "PBEsol": 932.55}, "shifts": [{"from": "the substrate's own line", "eV": {"r²SCAN": -0.26, "RPBE": -0.26, "PBEsol": -0.26}, "initial-state_part_in_r²SCAN_eV": -0.39, "final-state_part_in_r²SCAN_eV": 0.13}], "in_r²SCAN": {"bader_charge_without_and_with_the_hole_e": [0.14, 0.64], "range_of_the_like_atoms'_initial-state_shifts_from_this_one_eV": [-0.1, 0.09], "correction_for_the_hole's_images_already_included_eV": 0.0}}, {"line": "Cu 2p3/2", "atom": "Cu5", "which_is": "surface Cu bonded to 9 Cu, and to Si of the species", "atoms_like_it_with_itself": 2, "bond_lengths_ang": {"Cu": "2.46 to 2.60", "species Si": [2.29]}, "height_over_the_clean_face's_outermost_heavy_atom_ang": 0.0, "binding_energy_eV": {"r²SCAN": 932.99, "RPBE": 932.99, "PBEsol": 932.99}, "shifts": [{"from": "the substrate's own line", "eV": {"r²SCAN": 0.18, "RPBE": 0.18, "PBEsol": 0.18}, "initial-state_part_in_r²SCAN_eV": 0.24, "final-state_part_in_r²SCAN_eV": -0.06}], "in_r²SCAN": {"bader_charge_without_and_with_the_hole_e": [-0.12, 0.4], "range_of_the_like_atoms'_initial-state_shifts_from_this_one_eV": [0.0, 0.16], "correction_for_the_hole's_images_already_included_eV": 0.0}}], "agreement_of_the_functionals": {"shifts_whose_sign_they_agree_on": 5, "shifts_whose_sign_they_disagree_on": 0, "their_mean_span": "0.13 eV, or 7% of the shifts' mean size"}, "clean_face's_top_atoms'_binding_energies_in_r²SCAN_eV": ["Cu bonded to 9 Cu, 0.0 Å deep: 932.48", "Cu bonded to 12 Cu, 2.0 Å deep: 932.77"], "structure": {"about": "In Å, with z along the outward normal. The atoms with lines are numbered, and the rest of the species and the slab's nearest atoms follow.", "cell_ang": [[10.07, 0.0, 0.0], [-5.035, 8.721, 0.0], [0.0, 0.0, 20.0]], "atoms": ["Si1 0.00 0.00 0.00", "Cl2 2.77 3.01 0.17", "Cu3 1.47 -0.70 -1.66", "Cu4 1.38 3.68 -1.66", "Cu5 0.11 1.50 -1.73", "H 1.45 -0.65 0.06", "H -0.26 0.13 1.46", "Cl 1.46 -3.75 0.15", "Cu -1.18 -0.75 -1.74", "Cu 1.43 -5.15 -1.69", "Cu 3.95 3.65 -1.71", "Cu 2.73 -2.89 -1.68", "Cu 0.11 -2.85 -1.63", "Cu 2.69 1.45 -1.66", "Cu -1.09 3.64 -1.76", "Cu -1.11 2.19 -3.77", "Cu -2.36 1.43 -1.71", "Cu 0.16 5.83 -1.73", "Cu 2.66 0.02 -3.72", "Cu 1.41 2.19 -3.74", "Cu 0.17 4.36 -3.74", "Cu 3.97 -0.72 -1.74", "Cu 2.64 5.84 -1.75", "Cu 1.41 -2.16 -3.72", "Cu 0.16 0.00 -3.77", "Cu 2.68 4.36 -3.75", "Cu 5.21 1.42 -1.76", "Cu 3.91 -2.18 -3.75", "Cu -2.36 0.00 -3.78", "Cu 1.42 6.55 -3.77"]}, "run_times": ["the ground state of a slab in VASP, in PBEsol and then RPBE and then r²SCAN (69 atoms): 1,707 s on 16 vCPUs (AMD EPYC).", "a core hole of a slab in VASP, in PBEsol and then RPBE and then r²SCAN, 5 runs (69 atoms): 1,186 to 2,628 s each on 16 vCPUs (AMD EPYC)."]}